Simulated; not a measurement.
{"formula": "Ca2CoSi2O7", "space_group": "P-42_1m", "property": "lattice thermal conductivity", "of": {"temperature_K": 300}, "method": {"name": "harmonic phonons by finite displacements in r²SCAN+U", "program": "Our DFT code for the forces and phonopy 4.13 for the interpolation, with our own scripts for the force constants and sums", "known_error": "In our tests of r²SCAN, 11 of 136 crystals with a measured structure had an imaginary mode, and in 7 crystals whose lowest mode was at 20i to 73i cm⁻¹, VASP's lay within 9 cm⁻¹ of it."}, "notes": ["The remaining notes are on the crystal's structure and ground state.", "In our tests on oxides, the gap in r²SCAN with a U missed measured ones by 0.5 eV on average, and was about as often too wide as too narrow.", "r²SCAN+U can choose the wrong magnetic order, or give one to a crystal that really has none."], "caution": "Some of these results are doubtful; see the notes after them.", "values": {"conductivity_W_per_m_K": null}, "structure": {"cell": {"a": 7.832, "c": 5.003}, "sites": [["Ca", "4e", 0.1692, 0.6692, 0.4992], ["Co", "2a", 0, 0, 0], ["Si", "4e", 0.3592, 0.8592, 0.0699], ["O", "2c", 0, 0.5, 0.8147], ["O", "4e", 0.3571, 0.8571, 0.7506], ["O", "8f", 0.0817, 0.1863, 0.7755]], "relaxed_in": "r²SCAN+U (U = 2.3 eV on Co)", "starting_structure": "a calculated one from the Materials Project"}, "ground_state": {"method": "r²SCAN+U", "program": "our DFT code", "energy_above_hull_meV_per_atom": 15, "magnetic_order": "antiferromagnetic"}, "notes_on_the_results": {"notes": ["No conductivity was calculated, since the Boltzmann equation needs every phonon to be real.", "There are imaginary modes at 1 of the 6 wavevectors that were calculated. The lowest calculated mode is 29i cm⁻¹ at X. It has 58% of its kinetic energy on O and 28% on Ca. O moves furthest. So the crystal would distort at 0 K, unless zero-point motion prevents it. Heat can make such a structure stable, which harmonic phonons can't show."]}, "run_times": {"this_property": ["Our DFT code, r²SCAN+U single point (24 atoms, 32 k-points, spin-polarised): 58 s on 4 vCPUs (Intel Xeon).", "Our DFT code, r²SCAN+U single point, 92 runs (spin-polarised): from 39 s (24 atoms, 32 k-points) to 5.8 min (48 atoms, 16 k-points) on 16 vCPUs (Intel Xeon), summing to 3.1 h.", "Our DFT code, PBEsol+U single point, 4 runs (24 atoms, spin-polarised): from 10 s (16 k-points, light settings) to 35 s (45 k-points) on 4 vCPUs (Intel Xeon), summing to 81 s.", "Our DFT code, PBEsol+U single point (24 atoms, 128 k-points, spin-polarised): 29 s on 16 vCPUs (Intel Xeon).", "Our DFT code, PBEsol+U search for the lowest filling of the orbitals, 2 runs (24 atoms, 8 k-points, spin-polarised, light settings): 10 s each on 4 vCPUs (Intel Xeon).", "Our DFT code, PBEsol+U relaxation (24 atoms, 45 k-points, spin-polarised, 7 steps): 56 s on 16 vCPUs (Intel Xeon).", "Our DFT code, PBEsol+U single point with band energies, 2 runs (24 atoms, 128 k-points, spin-polarised): 30 s (bands at 6 k-points) and 37 s (bands at 47 k-points) on 16 vCPUs (Intel Xeon).", "Our DFT code, PBEsol+U DFPT permittivity and Born charges with their ground state (24 atoms, 45 k-points, 96-point k-mesh for the field's response in a reduced basis, spin-polarised): 2.2 min on 16 vCPUs (Intel Xeon).", "phonopy, phonon spectrum and thermal properties from given force constants (24 atoms): 4 s on 4 vCPUs (AMD EPYC).", "phonopy, phonon density of states from given force constants (24 atoms): 2 s on 4 vCPUs (AMD EPYC).", "Together these used 52 vCPU-hours."]}}